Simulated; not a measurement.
{"formula": "NpTe2Br2", "space_group": "C2/m", "property": "magnetic ground state among collinear orders", "method": {"name": "r²SCAN+rVV10", "program": "dft", "known_error": "On compounds of Ce, Yb and the actinides in our tests, it told rightly whether a magnet has a net moment or is an antiferromagnet in 29 of 41, and gave moments to 30 of 43 that have no magnetic order."}, "notes": ["The moments are spins alone, and a site's is that within a sphere whose radius is about 0.4 of its atom's shortest bond.", "The values with spin–orbit coupling rest on a further run, with no atom moved and the spins started along c. All the others leave it out. A small change in an actinide's spin doesn't show that the coupling matters little.", "A partly filled 5f shell has several states in r²SCAN, and a calculation can end in one that is up to 0.1 eV per atom above the lowest, with another gap and another ranking of the magnetic orders.", "The moments on neptunium are the spins alone, without the orbital moment, which opposes the spin and is usually as large or larger. The real moments on neptunium, and their order, may be quite different, or they may vanish.", "r²SCAN puts the filled 5f levels of neptunium too high and the empty ones too low, so the real gap may be much wider than r²SCAN's, as it was by 1.5 to 2 eV in our tests of three dioxides."], "caution": "Some of these results are doubtful; see the notes after them.", "structure": {"cell": {"a": 7.204, "b": 14.483, "c": 7.317, "beta": 114.9}, "sites": [["Np", "4g", 0, 0.1555, 0], ["Te", "4i", 0.1326, 0, 0.348], ["Te", "4i", 0.3532, 0, 0.1304], ["Br", "8j", 0.2147, 0.2115, 0.7496]], "relaxed_in": "r²SCAN+rVV10", "starting_structure": "a calculated one from the Alexandria database"}, "values": {"magnetic_order": "antiferromagnetic", "kind_of_order_is_decided_in_this_method": true, "net_moment_μB_per_formula_unit": 0.0, "site_moments_μB": {"Np": [3.47, -3.47]}, "with_spin_orbit": {"sizes_of_spin_moments_μB": {"Np": 3.3}}, "without_it_on_the_same_k_points": {"sizes_of_spin_moments_μB": {"Np": 3.47}}, "list_of_orders_from_another_structure_or_filling": [{"order": "spins opposed in half of the Np–Np pairs at 4.49 Å, all at 4.54 Å and half at 7.13 Å", "energy_meV_per_magnetic_atom": -137}, {"order": "spins opposed in half of the Np–Np pairs at 4.49 Å, none at 4.54 Å and half at 7.13 Å", "energy_meV_per_magnetic_atom": -115}, {"order": "spins opposed in half of the Np–Np pairs at 4.49 Å, none at 4.54 Å and none at 7.13 Å", "energy_meV_per_magnetic_atom": -1.0}, {"order": "parallel spins", "energy_meV_per_magnetic_atom": 0}, {"order": "spins opposed in all of the Np–Np pairs at 4.49 Å, all at 4.54 Å and none at 7.13 Å", "energy_meV_per_magnetic_atom": 73}, {"order": "the ground state's order (spins opposed in all of the Np–Np pairs at 4.49 Å, all at 4.54 Å and all at 7.13 Å)", "energy_meV_per_magnetic_atom": 81}]}, "ground_state": {"method": "r²SCAN+rVV10", "program": "dft", "energy_above_hull_meV_per_atom": 113}, "notes_on_the_results": {"notes": ["By their coarse meshes of k-points, the list's energies can be several meV off.", "The runs in the list of orders had another structure, spin state or filling of the orbitals than the ground state, so their energies don't measure the coupling of its spins.", "Spins are opposed in all of the Np–Np pairs at 4.50 Å and in all at 4.52 Å. The spins form alternating (010) layers, 2.7 to 4.5 Å apart.", "This is the lowest state found from 18 collinear starts. The list's distances and energies, per Np, are from rougher runs with fewer k-points, on the structure to which parallel spins first relaxed. With the two compared states relaxed and with the full k-points, this state lies 14.9 meV per Np below parallel spins. The order that is lowest in the list ends 1.5 meV per Np above this one. The list leaves out further states, from −30 up.", "Parallel spins gain 24 meV per Np by a distortion that changes the crystal's symmetry, to which an opposed order led, and the comparison allows for that. Much of that gain may come from another filling of the f orbitals, and not from the atoms' moves.", "A distortion to a lower symmetry strains the crystal by up to 0.3% and shifts atoms by up to 0.05 Å, which is averaged out in the structure that is given.", "The list's differences are far larger than the final runs', so its states probably have other fillings of the orbitals, and those differences aren't couplings of the spins."]}}